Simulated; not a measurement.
{"formula": "La4RuTe3", "space_group": "P2/c", "property": "plasma frequency and Fermi velocity", "method": {"name": "r²SCAN+rVV10", "program": "The DFT code and BoltzTraP2 26.3.1", "known_error": "In our tests on 28 metals, its plasma frequencies missed the measured ones by 13% in the median and were mostly too high, most of all in the magnets Fe and FeSn, at 1.7 and 2.6 times the measured."}, "notes": ["BoltzTraP2 interpolated the bands from 874 irreducible k-points. The sums over the Fermi surface are at 300 K, without spin–orbit coupling. The plasma frequency is Drude's, unscreened. All electrons are taken to have one mean free path λ, which isn't calculated. Correlations that make electrons heavier are left out."], "caution": "Some of these results are doubtful; see the notes after them.", "values": {"plasma_frequency_eV": 0.87, "rms_fermi_velocity_1e5_m_per_s": 2.0, "resistivity_times_mean_free_path_1e-16_ohm_m2": 141, "lowest_plasma_frequency_eV": 0.66, "highest_plasma_frequency_eV": 1.17, "resistivity_times_mean_free_path_along_best_axis_1e-16_ohm_m2": 81.6, "resistivity_times_mean_free_path_along_worst_axis_1e-16_ohm_m2": 235}, "structure": {"cell": {"a": 8.048, "b": 9.013, "c": 7.738, "beta": 110.48}, "sites": [["La", "4g", 0.2183, 0.1068, 0.4901], ["La", "4g", 0.2196, 0.3355, 0.9592], ["Ru", "2e", 0, 0.8644, 0.25], ["Te", "2e", 0, 0.3805, 0.25], ["Te", "2f", 0.5, 0.1236, 0.25], ["Te", "2f", 0.5, 0.6201, 0.25]], "relaxed_in": "r²SCAN+rVV10", "starting_structure": "a calculated one from the Alexandria database"}, "ground_state": {"method": "r²SCAN+rVV10", "program": "dft", "energy_above_hull_meV_per_atom": 17, "magnetic_order": "none"}, "notes_on_the_results": {"notes": ["The plasma frequency is 1.17 eV at 9° from [10−1] and 0.66 across that direction, with a root mean square of 0.87. On their own k-mesh, these sums have 0.24 states per eV and atom at the Fermi level.", "The resistivity times λ is 81.6 × 10⁻¹⁶ Ω m² at 12° from [10−1], 209 at 14° from [101] and 235 along b, with a harmonic mean of 141.", "In this method it has few carriers, whose number rests on a slight overlap of the bands, so these figures are only rough."]}, "run_times": {"this_property": ["r²SCAN+rVV10 single point with band energies, 7 runs (16 atoms, 90 k-points): from 29 s (bands at 50 k-points) to 2.6 min (bands at 874 k-points) on 16 vCPUs (AMD EPYC), summing to 8.7 min.", "BoltzTraP2, band interpolation and Boltzmann transport, 4 runs (16 atoms, 6 bands): from 2 s (322 irreducible k-points) to 4 s (874 irreducible k-points) on 4 vCPUs, summing to 12 s.", "Together these used 2.3 vCPU-hours."]}}